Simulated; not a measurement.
{"formula": "C14H10N2NiO4S4", "space_group": "P-1", "property": "spin–orbit splittings at the band edges", "method": {"name": "r²SCAN with spin–orbit coupling", "program": "dft", "known_error": "In our tests on 11 semiconductors with no atom heavier than tellurium, r²SCAN's split-off energies were typically 5% under the measured ones (in Carrier and Wei, arXiv:cond-mat/0403409), while its gaps are usually too narrow, and its spin splittings have had only one test against measurement (Sakano et al., arXiv:1205.3005)."}, "notes": ["The bands, and so the gap, were made self-consistent with spin–orbit coupling, with no atom moved.", "The crystal has an inversion, which with time reversal keeps every level twofold, so no band's spins are split.", "Coordinates of k are in the reciprocal axes of the conventional cell."], "caution": "The crystal's structure or ground state is in some doubt; see the notes after the results.", "structure": {"cell": {"a": 6.966, "b": 7.985, "c": 8.104, "alpha": 78.5, "beta": 69.49, "gamma": 65.38}, "sites": [["N", "2i", 0.3031, 0.6854, 0.6272], ["H", "2i", 0.0114, 0.8492, 0.5693], ["H", "2i", 0.2161, 0.275, 0.1729], ["H", "2i", 0.3875, 0.3723, 0.9578], ["H", "2i", 0.3886, 0.7526, 0.523], ["H", "2i", 0.4125, 0.482, 0.3063], ["Ni", "1a", 0, 0, 0], ["C", "2i", 0.0396, 0.3283, 0.1942], ["C", "2i", 0.0643, 0.5375, 0.9198], ["C", "2i", 0.084, 0.744, 0.6603], ["C", "2i", 0.213, 0.2067, 0.6593], ["C", "2i", 0.2949, 0.4777, 0.8776], ["C", "2i", 0.4106, 0.555, 0.7313], ["C", "2i", 0.4087, 0.0713, 0.7245], ["O", "2i", 0.248, 0.3114, 0.5304], ["O", "2i", 0.4045, 0.9303, 0.3578], ["S", "2i", 0.0445, 0.8016, 0.2233], ["S", "2i", 0.3507, 0.9336, 0.9114]], "relaxed_in": "r²SCAN+rVV10", "starting_structure": "a measured one from the Crystallography Open Database"}, "values": {"r²SCAN_gap_without_the_coupling_eV": 0.65, "r²SCAN_gap_with_the_coupling_eV": 0.63, "valence_top_at": "zone-boundary point k = (0.5, 0.5, 0)", "conduction_bottom_at": "zone-boundary point k = (0.5, 0, 0.5)", "valence_split_off_energy_eV": 0.16, "valence_spin_splitting_meV": 0, "valence_spin_splitting_coefficient_α_eV_Å": 0, "conduction_spin_splitting_meV": 0, "conduction_spin_splitting_coefficient_α_eV_Å": 0}, "ground_state": {"method": "r²SCAN+rVV10", "program": "dft", "energy_above_hull_meV_per_atom": 225, "magnetic_order": "none"}, "notes_on_the_results": {"notes": ["Without the coupling, the valence edge at the zone-boundary point k = (0.5, 0.5, 0) has three levels within 232 meV. With it, the second pair of levels there lies 181 meV lower than the first, and the third 315 meV lower. That fits one threefold level which the crystal field has split, with a split-off energy of 165 meV, though the levels' orbitals weren't examined.", "Without the coupling, the conduction edge isn't a threefold level that lies clear of the other bands, so it gets no split-off energy.", "The remaining notes are on the crystal's structure and ground state.", "In our tests on crystals of molecules, so narrow a gap in r²SCAN+rVV10 was typically 40 to 50% narrower than HSE06's."]}, "run_times": {"this_property": ["r²SCAN single point, 2 runs (35 atoms): 7 s (36 k-points) and 14 s (120 k-points) on 16 vCPUs (AMD EPYC).", "r²SCAN single point with band energies, 2 runs (35 atoms, 75 k-points): 11 s (bands at 37 k-points) and 24 s (bands at 204 k-points) on 16 vCPUs (AMD EPYC).", "r²SCAN+SOC single point with band energies (35 atoms, 48 k-points, with a search for the band edges over many further k-points): 19 s on 16 vCPUs (AMD EPYC).", "Together these used 20 vCPU-minutes."]}}